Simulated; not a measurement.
{"formula": "Rb2UTe4", "space_group": "I4/mmm", "property": "plasma frequency and Fermi velocity", "method": {"name": "r²SCAN+rVV10", "program": "The DFT code and BoltzTraP2 26.3.1", "known_error": "In our tests on 28 metals, its plasma frequencies missed the measured ones by 13% in the median and were mostly too high, most of all in the magnets Fe and FeSn, at 1.7 and 2.6 times the measured."}, "notes": ["BoltzTraP2 interpolated the bands from 576 irreducible k-points. The sums over the Fermi surface are at 300 K, without spin–orbit coupling. The plasma frequency is Drude's, unscreened. All electrons are taken to have one mean free path λ, which isn't calculated. Correlations that make electrons heavier are left out.", "In reality an actinide's 5f bands are much changed by spin–orbit coupling and by correlation, which are left out, so these figures are only a rough guide wherever those bands reach the Fermi level.", "These are the figures of the magnetic order that is given, and can change much with that order.", "The remaining notes are on the crystal's structure and ground state.", "A partly filled 5f shell has several states in r²SCAN, and a calculation can end in one that is up to 0.1 eV per atom above the lowest, with another gap and another ranking of the magnetic orders. In our tests, r²SCAN's volumes for metals with moments on uranium ran from 4% too small to 7% too large.", "DFT can miss strong correlation in the 5f bands of uranium, so the real states at the Fermi level may be quite different.", "r²SCAN+rVV10 can give a metal moments that are too large, or that the real one lacks, and can choose the wrong order."], "caution": "Some of these results are doubtful; see the notes after them.", "values": {"plasma_frequency_eV": 0.54, "rms_fermi_velocity_1e5_m_per_s": 1.46, "resistivity_times_mean_free_path_1e-16_ohm_m2": 354, "lowest_plasma_frequency_eV": 0.21, "highest_plasma_frequency_eV": 0.65, "resistivity_times_mean_free_path_along_best_axis_1e-16_ohm_m2": 250, "resistivity_times_mean_free_path_along_worst_axis_1e-16_ohm_m2": null}, "structure": {"cell": {"a": 5.842, "c": 18.131}, "sites": [["Rb", "4e", 0, 0, 0.3588], ["U", "2a", 0, 0, 0], ["Te", "4c", 0, 0.5, 0], ["Te", "4e", 0, 0, 0.1585]], "relaxed_in": "r²SCAN+rVV10", "starting_structure": "a calculated one from the Alexandria database"}, "ground_state": {"method": "r²SCAN+rVV10", "program": "dft", "energy_above_hull_meV_per_atom": 156, "magnetic_order": "antiferromagnetic", "kind_of_order_is_decided_in_this_method": false}, "notes_on_the_results": {"notes": ["The plasma frequency is 0.65 eV in the ab plane and 0.21 along c, with a root mean square of 0.54. On their own k-mesh, these sums have 0.23 states per eV and atom at the Fermi level.", "The resistivity times λ is 250 × 10⁻¹⁶ Ω m² in the ab plane and 2100 along c, with a harmonic mean of 354. A product of over 999 isn't given as a value, since it is only rough, and the k-mesh's noise can make it far too low.", "In this method it has few carriers, whose number rests on a slight overlap of the bands, so these figures are only rough.", "The remaining notes are on the crystal's structure and ground state.", "The ground state's moments on uranium are the spins alone, without the orbital moments that spin–orbit coupling brings. The real moments on uranium, and their order, may be quite different, and in many such metals they vanish.", "The magnetic order is undecided, since the lowest states are too close to rank with confidence.", "Spin–orbit coupling takes the ground state's density of states at the Fermi level from 0.24 to 0.50 per eV per atom. So large a change may come from a sharp peak, and is then unreliable."]}, "run_times": {"this_property": ["r²SCAN+rVV10 single point with band energies, 9 runs (14 atoms, 144 k-points, spin-polarised): from 90 s (bands at 105 k-points) to 7.3 min (bands at 320 k-points) on 16 vCPUs (Intel Xeon), summing to 35 min.", "BoltzTraP2, band interpolation and Boltzmann transport, 5 runs (14 atoms, 18 bands): from 2 s (24 irreducible k-points) to 5 s (576 irreducible k-points) on 4 vCPUs, summing to 18 s.", "Together these used 9.4 vCPU-hours."]}}